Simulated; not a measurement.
{"title": "Diffusion of Mn through V₂N, by V vacancies", "series": ["Guests in V₂N, on the V site", "Mn in conducting nitrides, on a metal's site"], "method": "Plane-wave PAW DFT in our DFT code, in a neutral periodic cell of the ideal crystal, of fixed size, at 0 K, with no zero-point energy or spin–orbit coupling. The learned potential PET-MAD-S 1.6 proposed starting structures, and gives none of the values. r²SCAN relaxed them with quicker settings: a 2×2×2 k-mesh, a smearing of 0.2 eV, coarser grids, larger cores for a host's late metals, and plane waves that fade out around 390 eV. r²SCAN's energies are single points at those structures, on a 6×6×6 mesh (interpolated from a coarser one) with that cutoff at 510 eV and a search for lower electronic and magnetic states, and are extrapolated from a smearing of 0.1 eV to none. PBEsol, RPBE and optB86b-vdW gave single points on the coarse mesh, with spin only where r²SCAN has moments and with those structures stretched to each one's own lattice, and take r²SCAN's correction for the mesh.", "search": "The potential found 24 forms and tried 98 paths between them. r²SCAN then made 15 relaxations, screened the saddles that could matter by single points, and made 20 climbing-image elastic bands, from bent starts. No saddle's vibrations were calculated. The search allows one vacancy, within 5.0 Å of the guest, and at most one host atom on a wrong site, so it leaves out clusters of vacancies. This is diffusion through the perfect lattice, while in a real film grain boundaries are often much faster.", "definitions": "The migration barrier is the highest saddle of the lowest path found on which the guest can travel without end, over the defect's lowest form. The pair has to travel as a whole, so the vacancy must also get round the guest, or leave it and come back. A binding energy is positive where the two attract. The activation energies are the highest saddle over the lone guest on its site, with and without the cost of making the vacancy, and hold at low temperature while few guests are paired. But where a vacancy costs less than the binding energy, most guests on these sites are paired in equilibrium, so the one with equilibrium vacancies counts from the pair, and equals the migration barrier. Clusters aren't allowed for. A guest that prefers another sort of site has to pay that difference too. A removed host atom goes to a reservoir at either of two limits. Each is where the host meets that pure element (body-centred cubic V; N₂ gas) or, if that comes first, where the other element's vacancies cost nothing. Each method has its own limits, which are named as in r²SCAN. These are outer bounds, which ignore antisites, the host's other compounds and any that the guest would form. A relaxation volume is by how much the defect would swell the crystal at a fixed shape (which the bulk modulus also assumes), and directions are on the conventional cell's three axes.", "known_errors": "Against measurements, the main method's activation energies with equilibrium vacancies, taken at a pure element's chemical potential or midway between the two and not at these records' narrower limits, were 51% off on average (2.25 eV, and at worst 101% too high, for Mo in MoSi₂) for 10 cases in TiC, ZrC, NbC, NiAl, MoSi₂, TiSi₂, CoSi₂ and TiN, and 9 were too high. That misses our mark for the values. The other functionals erred alike. The cell's size and the search's limits explain a part. The rest, which wasn't tested, is probably that real samples are off stoichiometry, and diffuse by clusters of defects or along boundaries. So diffusion in a real film may be many decades faster. The barrier wasn't checked apart from the other terms. In tests, a final mesh 1.6 times as dense moved 9 barriers by 0.01 eV on average (0.4% of their size, and 0.03 eV at most), and 21 vacancies' formation energies by 0.03 eV on average (1.4% of their size, and 0.13 eV at most). Cells of twice the size moved 14 barriers by 0.09 eV on average (3.0% of their size, and 0.39 eV at most), and 12 vacancies' formation energies by 0.07 eV on average (2.3% of their size, and 0.29 eV at most). VASP in our DFT code's place moved 7 barriers by 0.01 eV on average (0.3% of their size, and 0.02 eV at most), and 4 vacancies' formation energies by 0.01 eV on average (0.3% of their size, and 0.02 eV at most). The search can miss a lower path or form. Of 53 routes that a test searched again, twice as hard and with other potentials, 4 ended with a saddle or a resting form over 0.1 eV lower, and 2 with one that much higher, by up to 23% of the barrier. Binding energies are less sure in proportion. The denser mesh moved 7 of them by 0.03 eV on average (9% of their size, and 0.06 eV at most), and the larger cells moved 10 by 0.04 eV (10%, and 0.14 eV at most).", "host": {"name": "V₂N", "structure": "ε-Fe₂N type, a hexagonal metal with half its octahedral holes filled", "space_group": "P-31m (162)", "r²SCAN lattice constants, Å": [4.876, 4.876, 4.515], "r²SCAN bulk modulus, GPa": 287, "supercell": "108 sites, at least 10.75 Å from their images", "formation energy, eV per atom": {"r²SCAN": -1.1, "PBEsol": -1.12, "RPBE": -0.85, "optB86b-vdW": -1.1}, "r²SCAN mean Bader charges, e": {"V": 0.89, "N": -1.79}, "r²SCAN chemical potentials, in eV from the pure elements'": {"V-rich": {"V": 0.0, "N": -3.29}, "N-rich": {"V": -1.64, "N": 0.0}}}, "values": {"migration barrier, eV": {"r²SCAN": 2.54, "PBEsol": 2.37, "RPBE": 2.28, "optB86b-vdW": 2.28}, "vacancy's formation energy, eV": {"against pure V": {"r²SCAN": 2.77, "PBEsol": 3.0, "RPBE": 2.48, "optB86b-vdW": 2.88}, "V-rich": {"r²SCAN": 2.77, "PBEsol": 3.0, "RPBE": 2.48, "optB86b-vdW": 2.88}, "N-rich": {"r²SCAN": 1.13, "PBEsol": 1.31, "RPBE": 1.21, "optB86b-vdW": 1.23}}, "activation energy with equilibrium vacancies, eV": {"V-rich": {"r²SCAN": 5.1, "PBEsol": 5.08, "RPBE": 4.53, "optB86b-vdW": 4.88}, "N-rich": {"r²SCAN": 3.45, "PBEsol": 3.39, "RPBE": 3.25, "optB86b-vdW": 3.24}}, "binding energy of the lowest pair, eV": {"r²SCAN": 0.21, "PBEsol": 0.29, "RPBE": 0.23, "optB86b-vdW": 0.27}, "activation energy at a fixed concentration of vacancies, eV": {"r²SCAN": 2.33, "PBEsol": 2.08, "RPBE": 2.04, "optB86b-vdW": 2.0}, "r²SCAN binding energy of a pair 4.84 Å apart, partly with the quicker settings, eV": 0.0, "the path's highest hop that moves the guest": {"in which": "the guest moves 2.98 Å", "its top over the lowest pair, eV": {"r²SCAN": 1.66, "PBEsol": 2.26, "RPBE": 1.82, "optB86b-vdW": 2.05}}, "directions": "That barrier is for travel within the (0 0 1) plane or any equivalent. A vacancy that goes further than 5.0 Å from the guest wasn't tried, and might open more directions at that barrier.", "migration barrier in all three dimensions (an upper bound), eV": {"r²SCAN": 2.63, "PBEsol": 2.7, "RPBE": 2.56, "optB86b-vdW": 2.58}, "agreement": "r²SCAN, PBEsol, RPBE and optB86b-vdW put the migration barrier from 2.28 to 2.54 eV, a spread of 10% of r²SCAN's value."}, "rates": {"about": "Each is log₁₀ of a rate in s⁻¹, as ν exp(−E/kT) with that functional's energy. ν is 5.6 THz, the frequency in a sine-shaped well of the limiting hop's r²SCAN height, length and mass. That leaves out the entropy and the number of equivalent hops, which can add two or more decades, and an error of 0.1 eV is 0.75 decades at 400 °C.", "one pair's passages over the highest saddle": {"100 °C": {"r²SCAN": -21.6, "PBEsol": -19.2, "RPBE": -18.0, "optB86b-vdW": -18.0}, "400 °C": {"r²SCAN": -6.3, "PBEsol": -5.0, "RPBE": -4.3, "optB86b-vdW": -4.3}, "800 °C": {"r²SCAN": 0.8, "PBEsol": 1.6, "RPBE": 2.1, "optB86b-vdW": 2.1}}}, "the lowest form, in r²SCAN": {"form": "The guest is on a site of V, 0.13 Å from its centre. Empty site: V (2.9 Å from the guest).", "guest's nearest atoms' distances, Å": {"N": [1.94, 1.98, 1.98]}, "guest's Bader charge, e": 0.6, "guest's Bader volume, Å³": 12.3, "guest's moment, μB": 2.77, "relaxation volume, Å³": -2.8, "guest's moment in the other methods, μB": {"PBEsol": 1.04, "RPBE": 1.97, "optB86b-vdW": 1.39}, "atoms around the guest (x y z from it, Å)": "N -0.75 1.29 1.24; N -0.78 -1.47 -1.06; N 1.67 -0.06 -1.06; V -1.61 -0.08 -2.22; V 0.88 1.35 -2.22; V 0.84 -1.45 -2.20; V -2.41 1.34 0.11; V 0.04 2.76 0.11; V -2.37 -1.46 0.10; V 2.45 1.33 0.10; V -1.60 -0.11 2.35; V 0.89 1.33 2.35; V 0.04 -2.86 0.12; V 2.46 -1.46 0.12; N -3.21 -0.06 -1.05; N 1.66 2.75 -1.05"}, "the highest saddle, in r²SCAN": {"on a hop in which": "an atom of V moves 2.78 Å", "that atom's nearest atoms' distances, Å": {"N": [1.91, 2.08, 2.4], "Mn": [2.27], "V": [2.44]}, "guest's nearest atoms' distances, Å": {"N": [1.93, 1.94, 1.96], "V": [2.27]}, "guest's Bader charge, e": 0.33, "guest's Bader volume, Å³": 11.5, "guest's moment, μB": 1.97, "relaxation volume, Å³": -1.1, "guest's moment in the other methods, μB": {"PBEsol": 0.0, "RPBE": 0.67, "optB86b-vdW": 0.0}, "atoms around the guest (x y z from it, Å)": "N -0.75 -1.51 -0.94; N 1.68 -0.10 -0.96; N -0.71 1.23 1.36; V 0.74 -0.05 2.15; V -1.58 -0.13 -2.11; V 0.92 1.33 -2.11; V 0.10 2.68 0.30; V -2.37 1.28 0.22; V 0.87 -1.50 -2.09; V -2.35 -1.52 0.21; V 2.51 1.25 0.18; V 2.47 -1.49 0.26; V 0.07 -2.89 0.25; V -1.69 -0.12 2.41; N -3.18 -0.11 -0.93; N 1.70 2.70 -0.91"}, "path": {"about": "Energies here are r²SCAN's with the quicker settings, over form A, which is the lowest with the final ones. These hops can be repeated without end, and each round advances the guest by 2.44 Å along [1 0 0] on average.", "forms": {"A": {"energy, eV": 0.0, "form": "The guest is on a site of V, 0.13 Å from its centre. Empty site: V (2.9 Å from the guest)."}, "B": {"energy, eV": 0.18, "form": "The guest is on a site of V, 0.09 Å from its centre. Empty site: V (2.7 Å from the guest)."}}, "hops": [{"from": "A", "to": "B", "in which": "an atom of V moves 2.78 Å", "top, eV": 2.56}, {"from": "B", "to": "B", "in which": "the guest moves 2.59 Å", "top, eV": 1.32}, {"from": "B", "to": "A", "in which": "an atom of V moves 2.78 Å", "top, eV": 2.56}, {"from": "A", "to": "A", "in which": "the guest moves 2.98 Å", "top, eV": 1.66}]}, "run_times": ["r²SCAN relaxation of the perfect supercell, in our DFT code (108 atoms): 55 s on 16 vCPUs (AMD EPYC).", "r²SCAN single points at the full cutoff, on the fine mesh with a search for lower electronic states, and on the coarse mesh, in our DFT code, 2 runs (107 to 108 atoms): 657 to 684 s each on 16 vCPUs (AMD EPYC).", "single points in PBEsol, RPBE, optB86b-vdW, in our DFT code, 2 runs (107 to 108 atoms): 103 to 105 s each on 8 vCPUs (AMD EPYC).", "relaxations of a reference crystal or molecule in each functional, in our DFT code, 8 runs (1 to 9 atoms): 8 to 49 s each on 8 vCPUs (AMD EPYC).", "a search for forms and paths with the learned potential PET-MAD-S 1.6, which only proposes structures (107 atoms): 764 s on 8 vCPUs (Intel Xeon).", "a stretch of the search for the lowest path, which is many r²SCAN relaxations and elastic bands, in our DFT code (107 atoms): 1,031 s on one H100.", "r²SCAN single points at the full cutoff, on the fine mesh with a search for lower electronic states, and on the coarse mesh, in our DFT code, 10 runs (107 to 108 atoms): 30 to 54 s each on one H100.", "single points in PBEsol, RPBE, optB86b-vdW, in our DFT code, 2 runs (107 to 108 atoms): 26 to 216 s each on one H100.", "a search for single sites' forms with the learned potential PET-MAD-S 1.6, which only proposes structures, 2 runs (107 to 108 atoms): 64 to 533 s each on 4 vCPUs (AMD EPYC).", "r²SCAN relaxations of one site, in our DFT code, 2 runs (107 to 108 atoms): 391 to 436 s each on 8 vCPUs (AMD EPYC, Intel Xeon 6975P-C)."]}